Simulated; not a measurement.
{"material": "VPt₂ on c-BN(001)", "family": "contacts to nitride semiconductors", "design": {"semiconductor": "c-BN", "face": "(001)", "contact": "VPt2"}, "name": "VPt₂ on c-BN(001)", "semiconductor": "c-BN", "semiconductor_face": "(001)", "contact": "VPt2", "contact_structure": "relaxed from COD 1538092", "contact_space_group": "Immm", "spin": "none, so any magnetic order is left out", "terminating_element": null, "segregated_element": null, "method": "Periodic cells of alternating semiconductor and contact, each with two interfaces and its own orientation of the contact, which takes the strain. The learned potential PET-MAD chose each cell's endings and arrangement. Our DFT code then relaxed all but the semiconductor's middle in r²SCAN (PAW, 480 eV). A barrier joins r²SCAN's Fermi level to the bulk's HSE06 band edges through the electrostatic potential in that middle, with spin–orbit coupling in the valence edge. It and the interface energy are means of the cell's two interfaces. The interface energy is against the bulk semiconductor and the strained contact, whose strain energy is the learned potential's, at the chemical potentials given, which are in the middle of any range that is left free, and against the pure element for any added atoms. That with no reservoir has each cell at the potentials that favour it least, of those that the two crystals allow. A relaxation has settled once its forces are under 0.12 eV/Å and the next step promises under 0.03 eV, or once they are under 0.35 eV/Å and two steps have gained under 0.03 eV.", "check_against_measurements": {"summary": "This method failed its comparison with measurements on such contacts. Against published electron barriers of 13 contacts on GaN and AlN, it was 1.16 eV off (root mean square), though studies of n-type and p-type layers differ by more than that among themselves. Within one study, the difference between two contacts was 1.00 eV off, which is worse than the 0.42 eV of predicting none. AlGaN₂, BN, most compounds and interface energies are unchecked. That comparison came before the search was made to favour stoichiometric faces, and a rerun of most of its cases was still worse than predicting none. The calculated gaps of GaN and AlN are 3.15 and 5.61 eV, against a measured 3.43 (Liu et al., MRS Proceedings) and 6.02 (Physical Review B 82, 075208, 2010). So these values are this method's, and aren't known to be a real contact's.", "properties": {}}, "notes": ["with one cell, the barrier is that of the arrangement found, and another search could give a different one", "every interface is clean and at 0 K; the search lets the outer 3 to 4 Å of each crystal mix, which for a reactive metal can take up most or all of the contact, as that may be only 11 Å thick", "the search is short and can miss the lowest arrangement, and the barriers have no image lowering or band bending", "the k-mesh is shifted to leave out the zone's centre, so states at a band's very edge aren't sampled; a negative barrier means that the Fermi level lies in the band, and its size is rough", "VASP supplied the band edges' small steps from the k-mesh to the true extrema, and the spin–orbit shift", "in choosing the cells, any more or less N than a stoichiometric face has was priced at whichever end of the semiconductor's range of chemical potentials favours it least"], "electron_barrier_eV": 3.42, "hole_barrier_eV": 2.36, "hse06_band_gap_eV": 5.78, "interface_energy_J_per_m2": 3.75, "interface_energy_with_no_reservoir_J_per_m2": 3.84, "values_are": "means over the cells", "cells_without_a_result": 0, "barrier_standard_error_eV": 0.27, "barrier_standard_error_is": "from the 0.27 eV by which such a contact's cells usually scatter", "chemical_potentials_against_the_elements_eV": {"B": -1.32, "N": -1.32, "V": -0.9, "Pt": -0.45}, "cells": [{"contact_face": "(011)", "contact_strains_percent": [6.7, -2.1], "area_angstrom2": 39.2, "formula": "B51N51Pt21V11", "electron_barrier_eV": 3.42, "hole_barrier_eV": 2.36, "interface_energy_J_per_m2": 3.75, "rough_electron_barriers_at_the_semiconductors_upper_and_lower_faces_from_the_field_in_its_middle_eV": [3.2, 3.65], "k_mesh": [6, 4, 1], "largest_force_eV_per_angstrom": 0.276, "relaxation_settled": true, "thickest_mixed_layer_angstrom": 0.0, "contact_atoms": 32, "contact_atoms_over_3.6_angstrom_from_the_semiconductors": 18, "structure_from_the_learned_potential": {"lattice_angstrom": [[-5.11, 0.0, 0.0], [-2.555, -7.665, 0.0], [-0.355, 2.304, 27.796]], "species": ["Pt", "Pt", "Pt", "Pt", "Pt", "Pt", "V", "V", "B", "B", "B", "N", "N", "N", "N", "N", "N", "B", "B", "B", "B", "B", "B", "N", "N", "N", "N", "N", "N", "B", "B", "B", "B", "B", "B", "N", "N", "N", "N", "N", "N", "B", "B", "B", "B", "B", "B", "N", "N", "N", "N", "N", "N", "B", "B", "B", "B", "B", "B", "N", "N", "N", "N", "N", "N", "B", "B", "B", "B", "B", "B", "N", "N", "N", "N", "N", "N", "B", "B", "B", "B", "B", "B", "N", "N", "N", "N", "N", "N", "B", "B", "B", "B", "B", "B", "N", "N", "N", "N", "N", "N", "B", "B", "B", "B", "B", "B", "N", "N", "N", "Pt", "Pt", "Pt", "V", "V", "V", "Pt", "Pt", "Pt", "Pt", "Pt", "Pt", "V", "V", "V", "Pt", "Pt", "Pt", "Pt", "Pt", "Pt", "V", "V", "V"], "cartesian_positions_angstrom": [[-4.869, -3.068, -10.17], [-0.713, -0.422, -9.832], [-5.881, -7.51, -9.173], [-2.435, -2.412, -9.156], [-3.899, -5.46, -8.917], [-6.462, -4.914, -8.914], [-5.243, -2.5, -7.808], [-1.195, -0.028, -7.399], [-2.582, -5.129, -7.198], [-5.106, -5.146, -7.167], [-2.396, -2.541, -7.108], [-2.579, -3.84, -6.349], [-5.132, -1.275, -6.316], [-5.12, -3.89, -6.326], [-2.599, -6.328, -6.316], [-5.08, -6.366, -6.315], [-2.5, -1.326, -6.292], [-6.389, -6.426, -5.464], [-3.822, -1.241, -5.469], [-6.374, -3.854, -5.405], [-3.854, -3.825, -5.413], [-3.841, -6.356, -5.379], [-1.258, -1.292, -5.373], [-6.387, -7.665, -4.528], [-3.835, -2.55, -4.528], [-6.396, -5.121, -4.519], [-1.265, -2.575, -4.499], [-3.831, -7.661, -4.491], [-3.836, -5.092, -4.49], [-5.118, -5.107, -3.603], [-5.099, -2.56, -3.605], [-2.554, -5.108, -3.602], [-2.557, -2.558, -3.609], [-2.556, 0.003, -3.609], [0.005, 0.004, -3.608], [-5.11, -3.832, -2.71], [-5.11, -1.278, -2.71], [-2.555, -3.832, -2.71], [-2.555, -1.278, -2.71], [-5.11, -6.387, -2.71], [-2.555, -6.387, -2.71], [-3.832, -6.387, -1.807], [-3.832, -3.832, -1.807], [-6.387, -6.387, -1.807], [-1.278, -3.832, -1.807], [-1.278, -1.278, -1.807], [-3.832, -1.278, -1.807], [-3.832, -5.11, -0.903], [-3.832, -2.555, -0.903], [-6.387, -5.11, -0.903], [-1.278, -2.555, -0.903], [-1.278, 0.0, -0.903], [-3.832, 0.0, -0.903], [0.0, 0.0, 0.0], [-2.555, -5.11, 0.0], [-2.555, 0.0, 0.0], [-5.11, -5.11, 0.0], [-5.11, -2.555, 0.0], [-2.555, -2.555, 0.0], [-2.555, -6.387, 0.903], [-2.555, -3.832, 0.903], [-5.11, -6.387, 0.903], [-5.11, -3.832, 0.903], [-5.11, -1.278, 0.903], [-2.555, -1.278, 0.903], [-3.832, -1.278, 1.807], [-6.387, -6.387, 1.807], [-1.278, -1.278, 1.807], [-3.832, -6.387, 1.807], [-3.832, -3.832, 1.807], [-1.278, -3.832, 1.807], [-3.832, 0.0, 2.71], [-6.387, -5.11, 2.71], [-1.278, 0.0, 2.71], [-3.832, -5.11, 2.71], [-3.832, -2.555, 2.71], [-1.278, -2.555, 2.71], [-2.555, -2.558, 3.598], [-2.551, 0.003, 3.607], [-5.109, -2.56, 3.61], [-0.002, -0.008, 3.605], [-2.559, -5.118, 3.596], [-5.105, -5.111, 3.609], [-2.56, -3.839, 4.496], [-2.555, -1.277, 4.51], [-5.108, -3.837, 4.519], [-2.556, -6.396, 4.508], [-5.101, -6.388, 4.522], [-5.113, -1.282, 4.519], [-1.291, -3.836, 5.388], [-6.389, -6.392, 5.388], [-3.822, -3.841, 5.398], [-3.83, -1.29, 5.402], [-1.284, -1.276, 5.408], [-3.818, -6.392, 5.416], [-6.396, -5.118, 6.281], [-1.318, -2.546, 6.3], [-3.836, -2.583, 6.307], [-3.827, -0.005, 6.305], [-3.8, -5.112, 6.329], [-3.826, -7.667, 6.351], [-2.584, -2.552, 7.187], [-2.52, -5.121, 7.195], [-5.112, -7.56, 7.216], [-5.081, -0.116, 7.225], [-5.12, -5.08, 7.204], [-5.153, -2.59, 7.212], [-5.107, -6.32, 8.045], [-5.093, -1.355, 8.059], [-5.232, -3.839, 8.053], [-2.286, -3.847, 8.873], [-3.023, -1.267, 8.907], [-7.085, -6.505, 8.938], [-4.235, -6.069, 9.735], [-0.685, -0.931, 9.792], [-4.665, -3.499, 9.819], [-6.219, -5.086, 11.236], [-5.418, -7.647, 11.354], [-2.012, -2.555, 11.318], [-4.624, -1.936, 11.957], [-2.897, -7.04, 11.948], [-3.736, -4.513, 11.987], [-0.761, -3.696, 13.409], [-1.598, -1.048, 13.432], [-5.058, -6.144, 13.473], [-3.225, -2.955, 14.275], [-4.091, -0.405, 14.331], [-2.432, -5.529, 14.33], [-0.745, -2.262, 15.556], [-4.228, -7.36, 15.656], [-4.907, -4.724, 15.696], [-2.352, -4.082, 16.552], [-3.168, -1.719, 16.52], [-6.596, -6.519, 16.495]]}, "structure_relaxed_in_r2scan": {"lattice_angstrom": [[-5.11, 0.0, 0.0], [-2.555, -7.665, 0.0], [-0.34, 2.403, 27.756]], "species": ["Pt", "Pt", "Pt", "Pt", "Pt", "Pt", "V", "V", "B", "B", "B", "N", "N", "N", "N", "N", "N", "B", "B", "B", "B", "B", "B", "N", "N", "N", "N", "N", "N", "B", "B", "B", "B", "B", "B", "N", "N", "N", "N", "N", "N", "B", "B", "B", "B", "B", "B", "N", "N", "N", "N", "N", "N", "B", "B", "B", "B", "B", "B", "N", "N", "N", "N", "N", "N", "B", "B", "B", "B", "B", "B", "N", "N", "N", "N", "N", "N", "B", "B", "B", "B", "B", "B", "N", "N", "N", "N", "N", "N", "B", "B", "B", "B", "B", "B", "N", "N", "N", "N", "N", "N", "B", "B", "B", "B", "B", "B", "N", "N", "N", "Pt", "Pt", "Pt", "V", "V", "V", "Pt", "Pt", "Pt", "Pt", "Pt", "Pt", "V", "V", "V", "Pt", "Pt", "Pt", "Pt", "Pt", "Pt", "V", "V", "V"], "cartesian_positions_angstrom": [[-4.838, -3.085, -10.156], [-0.739, -0.439, -9.816], [-5.91, -7.576, -9.085], [-2.39, -2.458, -9.157], [-3.878, -5.471, -8.92], [-6.439, -4.968, -8.934], [-5.22, -2.533, -7.8], [-1.233, -0.022, -7.364], [-2.574, -5.142, -7.212], [-5.108, -5.146, -7.16], [-2.364, -2.543, -7.103], [-2.572, -3.847, -6.346], [-5.129, -1.266, -6.344], [-5.117, -3.887, -6.322], [-2.588, -6.337, -6.322], [-5.081, -6.362, -6.308], [-2.514, -1.322, -6.306], [-6.39, -6.43, -5.469], [-3.834, -1.239, -5.486], [-6.374, -3.864, -5.415], [-3.847, -3.823, -5.421], [-3.834, -6.348, -5.384], [-1.257, -1.302, -5.389], [-6.386, -7.665, -4.535], [-3.835, -2.546, -4.538], [-6.393, -5.126, -4.519], [-1.268, -2.58, -4.508], [-3.83, -7.664, -4.502], [-3.836, -5.091, -4.491], [-5.116, -5.109, -3.608], [-5.103, -2.557, -3.616], [-2.554, -5.11, -3.61], [-2.556, -2.556, -3.619], [-2.556, 0.0, -3.618], [0.004, 0.001, -3.619], [-5.11, -3.832, -2.71], [-5.11, -1.278, -2.71], [-2.555, -3.832, -2.71], [-2.555, -1.278, -2.71], [-5.11, -6.387, -2.71], [-2.555, -6.387, -2.71], [-3.832, -6.387, -1.807], [-3.832, -3.832, -1.807], [-6.387, -6.387, -1.807], [-1.278, -3.832, -1.807], [-1.278, -1.278, -1.807], [-3.832, -1.278, -1.807], [-3.832, -5.11, -0.903], [-3.832, -2.555, -0.903], [-6.387, -5.11, -0.903], [-1.278, -2.555, -0.903], [-1.278, 0.0, -0.903], [-3.832, 0.0, -0.903], [0.0, 0.0, 0.0], [-2.555, -5.11, 0.0], [-2.555, 0.0, 0.0], [-5.11, -5.11, 0.0], [-5.11, -2.555, 0.0], [-2.555, -2.555, 0.0], [-2.555, -6.387, 0.903], [-2.555, -3.832, 0.903], [-5.11, -6.387, 0.903], [-5.11, -3.832, 0.903], [-5.11, -1.278, 0.903], [-2.555, -1.278, 0.903], [-3.832, -1.278, 1.807], [-6.387, -6.387, 1.807], [-1.278, -1.278, 1.807], [-3.832, -6.387, 1.807], [-3.832, -3.832, 1.807], [-1.278, -3.832, 1.807], [-3.832, 0.0, 2.71], [-6.387, -5.11, 2.71], [-1.278, 0.0, 2.71], [-3.832, -5.11, 2.71], [-3.832, -2.555, 2.71], [-1.278, -2.555, 2.71], [-2.555, -2.55, 3.605], [-2.552, -0.008, 3.611], [-5.111, -2.551, 3.615], [-0.002, -0.002, 3.612], [-2.557, -5.109, 3.607], [-5.109, -5.11, 3.614], [-2.562, -3.828, 4.502], [-2.559, -1.278, 4.518], [-5.111, -3.832, 4.517], [-2.552, -6.391, 4.51], [-5.1, -6.393, 4.512], [-5.106, -1.277, 4.526], [-1.297, -3.825, 5.4], [-6.383, -6.384, 5.403], [-3.826, -3.839, 5.414], [-3.827, -1.276, 5.426], [-1.285, -1.271, 5.422], [-3.818, -6.396, 5.426], [-6.398, -5.108, 6.294], [-1.33, -2.539, 6.315], [-3.85, -2.578, 6.314], [-3.81, 0.012, 6.31], [-3.805, -5.115, 6.337], [-3.81, -7.666, 6.36], [-2.604, -2.546, 7.204], [-2.524, -5.112, 7.202], [-5.092, -7.579, 7.241], [-5.056, -0.087, 7.235], [-5.12, -5.065, 7.215], [-5.168, -2.576, 7.22], [-5.067, -6.309, 8.042], [-5.094, -1.338, 8.052], [-5.251, -3.824, 8.052], [-2.341, -3.874, 8.888], [-3.041, -1.275, 8.941], [-6.99, -6.498, 9.013], [-4.208, -5.954, 9.692], [-0.686, -0.858, 9.75], [-4.723, -3.432, 9.78], [-6.128, -5.027, 11.275], [-5.301, -7.581, 11.355], [-1.886, -2.478, 11.309], [-4.499, -1.836, 11.907], [-2.808, -6.933, 11.895], [-3.634, -4.405, 11.949], [-0.617, -3.555, 13.376], [-1.457, -0.96, 13.416], [-4.868, -6.091, 13.447], [-3.153, -2.885, 14.28], [-3.994, -0.326, 14.333], [-2.266, -5.43, 14.307], [-0.715, -2.209, 15.564], [-4.146, -7.276, 15.636], [-4.86, -4.668, 15.642], [-2.355, -4.043, 16.55], [-3.122, -1.635, 16.515], [-6.535, -6.434, 16.543]]}}], "notes_on_the_results": {"notes": ["the search could add or remove atoms at the chemical potentials given, as if from a reservoir, and the interface energy includes what that gained; had the two crystals been their only source, with pure elements left over, the same cells would give 3.84 J/m², or less if those elements reacted in turn"]}, "run_times": ["structure search with the learned potential PET-MAD, 3 runs (134 to 157 atoms): 885 to 1,311 s each on 16 vCPUs (AMD EPYC).", "r²SCAN relaxation in our DFT code (134 atoms): 548 s on 16 vCPUs (Intel Xeon).", "r²SCAN single point in our DFT code (134 atoms): 951 s on 16 vCPUs (Intel Xeon)."]}